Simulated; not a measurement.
{"formula": "Ba2YInSe5", "space_group": "Cmc2_1", "property": "Seebeck coefficient against doping and temperature", "of": {"carriers": "electrons"}, "method": {"name": "Boltzmann equation at a constant relaxation time, on r²SCAN's bands with spin–orbit coupling and without rVV10", "program": "The DFT code and BoltzTraP2 26.3.1", "known_error": "In our only tests with gaps over 1 eV in r²SCAN, on three oxides and TiCoSb, whose gaps reach 2.2 eV, it fell short of all 14 measured coefficients, typically by a third. Our checks add no k-points between the lines that a note describes, so a value can occasionally be off by several times what they show, above all where many bands cross near an edge, as in a supercell."}, "notes": ["Each mass is that of one parabolic band with as many electrons and the same conductivity or Seebeck coefficient.", "The values without an axis are for grains of all orientations side by side.", "While one sign of carrier conducts, the coefficient depends on how the relaxation time changes with energy, and not on its length. The second set of values has scattering in proportion to the density of states, which in doped crystals missed measurements by more, nearly always falling short, and sometimes had the wrong sign.", "The highest power factor is sought among the dopings of 10¹⁷ to 10²¹ per cm³ that give the coefficient the carriers' own sign, and leave the Fermi level within 0.5 eV of the gap.", "Doping only moves the Fermi level in the static crystal's bands, which is crude at 10²¹ per cm³. Phonon drag and polarons are left out, and whether the crystal can be so doped or so heated isn't calculated.", "The remaining notes are on the crystal's structure and ground state.", "The gap in r²SCAN+rVV10 is typically 20 to 30% too narrow, by our tests."], "caution": "Some of these results are doubtful; see the notes after them.", "values": {"net_doping_per_cm3": [1e+18, 1e+19, 1e+20, 1e+21], "seebeck_coefficient_microvolt_per_K": {"300 K": [-331, -152, -53, null], "600 K": [-433, -243, -101, null], "900 K": [-500, -306, -142, null]}, "seebeck_coefficient_with_scattering_by_density_of_states_microvolt_per_K": {"300 K": [-278, -104, -7, null], "600 K": [-365, -175, -38, null], "900 K": [-421, -228, -70, null]}, "seebeck_coefficient_by_axis_microvolt_per_K": {"a": {"300 K": [-335, -157, -59, null], "600 K": [-442, -252, -111, null], "900 K": [-512, -318, -154, null]}, "b": {"300 K": [-319, -138, -15, null], "600 K": [-399, -206, -35, null], "900 K": [-442, -246, -61, null]}, "c": {"300 K": [-332, -153, -54, null], "600 K": [-434, -244, -102, null], "900 K": [-500, -306, -141, null]}}, "conductivity_over_relaxation_time_1e18_per_ohm_m_s": {"300 K": [0.1, 0.98, 7.6, null], "600 K": [0.091, 0.88, 7.2, null], "900 K": [0.08, 0.79, 6.8, null]}, "conductivity_over_relaxation_time_by_axis_1e18_per_ohm_m_s": {"a": {"300 K": [0.16, 1.5, 13, null], "600 K": [0.14, 1.4, 13, null], "900 K": [0.13, 1.3, 12, null]}, "b": {"300 K": [0.053, 0.49, 2.3, null], "600 K": [0.04, 0.37, 1.9, null], "900 K": [0.029, 0.27, 1.5, null]}, "c": {"300 K": [0.098, 0.94, 7.4, null], "600 K": [0.087, 0.85, 7.0, null], "900 K": [0.077, 0.76, 6.5, null]}}, "undoped_seebeck_coefficient_microvolt_per_K": {"900 K": -616}, "undoped_seebeck_coefficient_with_scattering_by_density_of_states_microvolt_per_K": {"900 K": -838}, "undoped_seebeck_coefficient_by_axis_microvolt_per_K": {"a": {"900 K": -768}, "b": {"900 K": -19}, "c": {"900 K": -708}}, "undoped_conductivity_over_relaxation_time_1e18_per_ohm_m_s": {"900 K": 0.00044}, "undoped_conductivity_over_relaxation_time_by_axis_1e18_per_ohm_m_s": {"a": {"900 K": 0.00068}, "b": {"900 K": 0.00024}, "c": {"900 K": 0.0004}}, "undoped_carriers_of_each_sign_per_cm3": {"900 K": 4600000000000000.0}, "fermi_level_above_the_conduction_band_bottom_eV": {"300 K": [-0.03, 0.05, 0.22, null], "600 K": [-0.13, 0.0, 0.2, null], "900 K": [-0.25, -0.06, 0.17, null]}, "conductivity_mass_in_electron_masses": {"300 K": [0.28, 0.29, 0.37, null], "600 K": [0.31, 0.32, 0.39, null], "900 K": [0.35, 0.36, 0.42, null]}, "seebeck_mass_in_electron_masses": {"300 K": [0.28, 0.29, 0.38, null], "600 K": [0.31, 0.32, 0.39, null], "900 K": [0.35, 0.36, 0.41, null]}, "highest_power_factor_over_relaxation_time_1e10_W_per_m_K2_s": {"300 K": 2.3, "600 K": 7.4, "900 K": 14}, "doping_at_that_power_factor_per_cm3": {"300 K": 2e+19, "600 K": 1e+20, "900 K": 1e+20}, "seebeck_coefficient_at_that_power_factor_microvolt_per_K": {"300 K": -126, "600 K": -103, "900 K": -126}, "gap_of_these_bands_eV": 1.51}, "structure": {"cell": {"a": 4.27, "b": 18.811, "c": 13.322}, "sites": [["Ba", "4a", 0, 0.1172, 0], ["Ba", "4a", 0, 0.1325, 0.3679], ["Y", "4a", 0, 0.2107, 0.6639], ["In", "4a", 0, 0.4482, 0.2449], ["Se", "4a", 0, 0.05, 0.6314], ["Se", "4a", 0, 0.291, 0.0238], ["Se", "4a", 0, 0.3129, 0.3127], ["Se", "4a", 0, 0.3568, 0.6813], ["Se", "4a", 0, 0.4948, 0.9163]], "relaxed_in": "r²SCAN+rVV10", "starting_structure": "a measured one from the Crystallography Open Database"}, "ground_state": {"method": "r²SCAN+rVV10", "program": "dft", "energy_above_hull_meV_per_atom": 0, "magnetic_order": "none"}, "notes_on_the_results": {"notes": ["The bands have a gap of 1.51 eV, against a gap of 1.60 eV without spin–orbit coupling.", "The sums count the calculated bands' states within 1.2 eV of the band edges, with BoltzTraP2's limit on the Fermi function's argument (fd._FD_XMAX) set to 60. For the second set, our script finds the mean squared velocity at each energy in bins of 0.005 meV, on up to eight randomly shifted k-meshes.", "BoltzTraP2 interpolated the bands from 405 k-points that symmetry leaves distinct, and misses further points near the edges by about 1 meV. The crystal's lattice planes lie up to 13.3 Å apart, so each k-point near a band edge was put on a line of 16 across the zone, at right angles to those planes. As a check, the sums were repeated with lines of half as many, and with a Fourier series that is smoother from one line to the next, each time with other random shifts. That changes the given tables of Seebeck coefficients and conductivities by 2% or less, with a coefficient's size taken as at least 86 μV/K and at most 500.", "The undoped values hang on the gap, and the coefficient above all on the assumption that electrons and holes have the same relaxation time. At 900 K they hold only for a perfect crystal, since a real one's defects can outnumber so few carriers. At 300 and 600 K so few carriers cross the gap that they aren't given.", "A null Seebeck coefficient at one doping is where the Fermi level would lie over 0.5 eV beyond the gap, which wasn't calculated."]}, "run_times": {"this_property": ["r²SCAN single point, 2 runs (18 atoms): 20 s (20 k-points) and 53 s (80 k-points) on 4 vCPUs (AMD EPYC).", "r²SCAN single point with band energies (18 atoms, 20 k-points, bands at 48 k-points): 21 s on 16 vCPUs (AMD EPYC).", "r²SCAN single point with band energies (18 atoms, 20 k-points, bands at 4 k-points): 43 s on 4 vCPUs (AMD EPYC).", "r²SCAN+SOC single point with band energies, 3 runs (18 atoms, 20 k-points): from 56 s (bands at 35 k-points) to 90 s (bands at 54 k-points) on 16 vCPUs (AMD EPYC), summing to 3.5 min.", "r²SCAN+SOC single point with band energies, 2 runs (18 atoms, 20 k-points, bands at 160 k-points): 5.3 to 6.6 min each on 16 vCPUs (Intel Xeon).", "BoltzTraP2, band interpolation and Boltzmann transport, 3 runs (18 atoms, 36 bands): from 15 s (215 irreducible k-points) to 23 s (405 irreducible k-points) on 4 vCPUs (AMD EPYC), summing to 56 s.", "Together these used 4.4 vCPU-hours."]}}